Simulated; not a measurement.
{"formula": "Ce2Ti2SiO9", "space_group": "C2/m", "property": "band gap and magnetic moments under pressure", "method": {"name": "r²SCAN+U (U = 1 eV on Ce and 1.4 eV on Ti), from cells of slightly less and more volume with the shape and atoms relaxed, at 0 K", "program": "dft", "known_error": "In our tests of r²SCAN on nine mostly stiff crystals without moments, the gap's dE/d ln V was on average 1.0 eV from the measured one and its dE/dP 7 meV per GPa, though a soft crystal's error per GPa can be many times that, and those tests say nothing of a magnet's slopes."}, "notes": ["The remaining notes are on the crystal's structure and ground state.", "In our tests on UO₂, CeO₂ and CeF₃, the gap in r²SCAN+U was about 1 to 3 eV too narrow (against the measured gaps in Chen and Kaltsoyannis, J. Phys. Chem. C 126, 11426, 2022; Lukens et al., Chemical Science, 2023; and Itoh et al., Journal of Luminescence, 2009).", "r²SCAN+U can choose the wrong magnetic order, or give one to a crystal that really has none."], "caution": "Some of these results are doubtful; see the notes after them.", "values": {"gap_slope_with_pressure_meV_per_GPa": -31.4, "gap_slope_with_log_volume_eV": 4.66, "least_direct_gap_slope_with_log_volume_eV": 4.61, "log_moment_slope_with_log_volume": 0.09, "hydrostatic_bulk_modulus_GPa": 148}, "structure": {"cell": {"a": 16.933, "b": 5.741, "c": 7.61, "beta": 111.17}, "sites": [["Ce", "4i", 0.1045, 0, 0.6929], ["Ce", "4i", 0.2102, 0, 0.3031], ["Ti", "4g", 0, 0.2422, 0], ["Ti", "4i", 0.4172, 0, 0.549], ["Si", "4i", 0.3371, 0, 0.0205], ["O", "4h", 0, 0.2759, 0.5], ["O", "4i", 0.0236, 0, 0.1796], ["O", "4i", 0.2427, 0, 0.8722], ["O", "4i", 0.3466, 0, 0.2391], ["O", "4i", 0.473, 0, 0.8137], ["O", "8j", 0.1183, 0.2576, 0.0154], ["O", "8j", 0.1614, 0.2586, 0.4816]], "relaxed_in": "r²SCAN+U (U = 1 eV on Ce and 1.4 eV on Ti)", "starting_structure": "a calculated one from the Materials Project"}, "ground_state": {"method": "r²SCAN+U", "program": "dft", "energy_above_hull_meV_per_atom": 1, "band_gap_eV": 0.54, "magnetic_order": "antiferromagnetic", "kind_of_order_is_decided_in_this_method": false}, "notes_on_the_results": {"notes": ["With 2% less and more volume (steps of 0.02 in ln V), and the shape and atoms relaxed, in the same magnetic order, the pressure changes by +3.14 and −2.80 GPa, which is a bulk modulus of 148 GPa. Each 1% of volume changes a by 0.21%, b by 0.30% and c by 0.53%, and the angles too.", "The r²SCAN+U gap changes by −91 meV when squeezed and by +95 meV when stretched, so dE/d ln V is 4.66 eV and dE/dP is −31.4 meV per GPa.", "The least direct gap changes by −90 meV when squeezed and by +94 meV when stretched, so its dE/d ln V is 4.61 eV and its dE/dP is −31.1 meV per GPa.", "The integral of the spin density's size, which is 0.15 μB per atom, changes by −0.20% when squeezed and by +0.15% when stretched, so d ln m/d ln V is 0.09.", "Its elastic constants didn't settle whether the structure is mechanically stable, and these results are for it with its symmetry kept.", "The remaining notes are on the crystal's structure and ground state.", "The magnetic order is undecided, since the lowest states are too close to rank with confidence."]}, "run_times": {"this_property": ["r²SCAN+U relaxation in a fixed cell, 9 runs (28 atoms, 120 k-points, spin-polarised): from 4.8 min (5 steps) to 23 min (10 steps) on 16 vCPUs, summing to 2.3 h.", "r²SCAN+U single point with band energies, 3 runs (28 atoms, 120 k-points, bands at 47 k-points, spin-polarised): 1.8 to 3.4 min each on 16 vCPUs (AMD EPYC), summing to 8.5 min.", "Together these used 39 vCPU-hours."]}}